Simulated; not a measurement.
{"formula": "Sc2FeRh", "space_group": "P4/mmm", "property": "magnetocrystalline anisotropy and orbital moments", "method": {"name": "r²SCAN with spin–orbit coupling, in the projected form, by second variation, summed by tetrahedra", "program": "dft", "known_error": "On 20 ferromagnetic metals in our tests, given their measured structures and orders, it had the measured easy direction for 16 and the anisotropy constant within a factor of two for 10, but another order can reverse its sign. r²SCAN has no unique form for spins that can tilt. On 60 random magnets with small cells, in the DFT code but with smearing, older PAW data and coarser k-meshes, the spin–orbit part in its multicollinear form, which we trust less, differed from the projected form's by a median of 21%, and had the other sign for 6. In the projected form, second variation came within 10% of self-consistent runs for 56 of the 58 of those that had both."}, "notes": ["The anisotropy is for 0 K, and includes the dipolar energy. We haven't tested the orbital moments against measurements.", "The remaining notes are on the crystal's structure and ground state.", "r²SCAN puts the magnetic metals Cr, Fe and Co too low in energy beside many of their compounds, so one that has been made can seem unstable, most of all where that element is among its competing phases.", "r²SCAN can give a metal moments that are too large, or that the real one lacks, and can choose the wrong order."], "values": {"anisotropy_constant_MJ_per_m3": -0.19, "anisotropy_energy_meV_per_magnetic_atom": -0.077, "easy_plane_at_right_angles_to": "c", "direction_is_clear_of_the_k_point_error": true, "field_that_turns_it_out_of_the_plane_T": 1.8, "spin_magnetisation_T": 0.26, "orbital_moments_μB": {"spins along c": {"Sc": -0.002, "Fe": 0.065, "Rh": -0.001}, "spins along a": {"Sc": -0.002, "Fe": 0.062, "Rh": 0.011}}}, "structure": {"cell": {"a": 3.165, "c": 6.682}, "sites": [["Sc", "2g", 0, 0, 0.2552], ["Fe", "1c", 0.5, 0.5, 0], ["Rh", "1d", 0.5, 0.5, 0.5]], "relaxed_in": "r²SCAN", "starting_structure": "a calculated one from the Alexandria database"}, "ground_state": {"method": "r²SCAN", "program": "dft", "energy_above_hull_meV_per_atom": 123, "magnetic_order": "ferromagnetic"}, "notes_on_the_results": {"notes": ["Spin–orbit coupling is added to the collinear state by second variation. In r²SCAN the spin moments within atomic spheres are Sc −0.28, Fe 2.58, Rh 0.06 μB.", "The spins lie in the plane at right angles to c. Along c they cost 0.077 meV per magnetic atom more, so K = −0.185 MJ/m³, to within about 0.032 from the k-points and how they are summed.", "In meV per magnetic atom, the energy along a less that along c is made of −0.044 from spin–orbit coupling in second variation with smearing, +0.000 from removing the smearing and −0.033 from the dipolar fields between the atoms (without a sample's shape). Half the change in each element's spin–orbit energy is Sc +0.014, Fe −0.055, Rh +0.002. That splits what two elements cause together equally between them, and would add up to the first part if second order were exact.", "Orbital moments are means over a site's atoms, projected on orthogonalised (Löwdin) atomic orbitals, in second variation, and positive where parallel to the atom's spin.", "As a magnet it has no easy axis, and so no magnetic hardness.", "The dipolar part is summed over the spin density of the run without spin–orbit coupling. It leaves out each atom's field on itself, taking an atom to be all the points that lie nearest to it. With touching spheres as the atoms, it would be −0.032 meV per magnetic atom, in place of −0.033.", "In its projected form, r²SCAN sees the spin density only along the direction that is being tested, so a tilt of the spins away from that direction has no exchange field.", "The finest k-mesh has 4,608 points. The directions' energies are summed on it by tetrahedra, which have no smearing but converge more slowly with the k-mesh. The density, the spin and orbital moments and the elements' shares have a Gaussian smearing of 0.1 eV. The PAW data and the cutoff, of 561 eV, are the defaults of the DFT code."]}, "run_times": {"this_property": ["r²SCAN single point (4 atoms, 576 k-points, spin-polarised): 9 s on 4 vCPUs (Intel Xeon).", "NumPy and SciPy, dipolar sum over the spin density: 1 s on 4 vCPUs (Intel Xeon).", "r²SCAN single point with force-theorem magnetic anisotropy, continued from the converged state (4 atoms, 576 k-points, 4,608-point k-mesh for the non-self-consistent bands, spin-polarised): 57 s on 4 vCPUs (Intel Xeon).", "Together these used 4.5 vCPU-minutes."]}}